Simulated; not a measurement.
{"formula": "ScGaGe", "space_group": "Cmmm", "property": "relaxed structure and formation energy", "method": {"name": "r²SCAN", "program": "dft", "known_error": "On alloys and other crystals with few anions or none in our tests, it missed measured formation enthalpies by 0.05 eV per atom and volumes by 1.5% on average. Its competing phases and elements may have used any of our builds. Put on one zero, their energies agreed within 0.13 meV per atom in nine of ten, but about one magnetic run in fifty ended in another state."}, "notes": ["A learned potential took the relaxation's first steps, and DFT finished it. No distortion of lower symmetry was looked for, except any that an order of spins or orbitals brings, so the crystal may be unstable against one.", "The hull is built from a list of measured and predicted phases of these elements, in the same method. Most of those were relaxed by a learned potential and then loosely by DFT, which in a few left the potential's cell as it was.", "In our tests the cohesive energies of 22 transition metals missed by 0.4 eV per atom on average, and a compound carries its elements' errors in proportion.", "The states at the Fermi level are averaged over about 0.1 eV.", "A label such as Ga1 counts that element's sites, in the structure's order.", "The formation energy is relative to hcp Sc (ferromagnetic in r²SCAN, unlike the real metal; the moments lower that metal by about 40 meV per Sc atom), α-Ga and diamond Ge."], "values": {"formation_energy_eV_per_atom": -0.562, "energy_above_hull_meV_per_atom": 64, "cohesive_energy_eV_per_atom": 4.14, "band_gap_eV": 0.0, "states_at_fermi_level_per_eV_per_atom": 0.42, "unenhanced_sommerfeld_coefficient_mJ_per_K2_per_mol_of_atoms": 1.0, "density_g_per_cm3": 5.81, "volume_Å3_per_atom": 17.84, "magnetic_order": "none", "dimensions_of_bonding": 3, "is_polar": false, "nearest_neighbours_Å": {"Ga–Ga": 2.81, "Ge–Ge": 2.81, "Sc–Ge": 2.83}, "neighbours": {"Sc": "6 Ge (4 at 2.83 and 2 at 3.09 Å), 4 Ga (2 at 2.83 and 2 at 2.86 Å) and 2 Sc at 3.35 Å [cuboctahedron]", "Ga1": "4 Ga at 2.81 Å, 4 Sc at 2.83 Å and 4 Ge at 3.12 Å [cuboctahedron]", "Ga2": "4 Ga at 2.81 Å, 4 Sc at 2.86 Å and 4 Ge at 3.10 Å [cuboctahedron]", "Ge": "2 Ge at 2.81 Å, 6 Sc (4 at 2.83 and 2 at 3.09 Å) and 4 Ga (2 at 3.10 and 2 at 3.12 Å) [cuboctahedron]"}, "lowest_mixture_of_other_formulas": [{"formula": "ScGa3", "space_group": "Pm-3m", "share_of_atoms": 0.444, "formation_energy_eV_per_atom": -0.513, "structure_is_from": "the Materials Project"}, {"formula": "ScGe", "space_group": "Cmcm", "share_of_atoms": 0.444, "formation_energy_eV_per_atom": -0.895, "structure_is_from": "the Materials Project"}, {"formula": "Ge", "share_of_atoms": 0.111}], "energy_above_that_mixture_meV_per_atom": 64}, "structure": {"cell": {"a": 3.932, "b": 13.572, "c": 4.011}, "sites": [["Sc", "4i", 0, 0.3498, 0], ["Ga", "2a", 0, 0, 0], ["Ga", "2c", 0.5, 0, 0.5], ["Ge", "4j", 0, 0.1762, 0.5]], "relaxed_in": "r²SCAN", "before_relaxation": {"source": "a calculated one, made by putting other elements into a structure from the Materials Project or the Crystallography Open Database and relaxing it with the learned potential PET-OMat", "space_group": "Cmmm", "cell": {"a": 4.01, "b": 13.464, "c": 4.058}, "sites": [["Sc", "4i", 0, 0.3493, 0], ["Ga", "2a", 0, 0, 0], ["Ga", "2c", 0.5, 0, 0.5], ["Ge", "4j", 0, 0.1759, 0.5]]}}, "notes_on_the_results": {"notes": ["Another structure of this formula, one built by analogy with a form of ScAlGe, in space group Cmcm, lies 3 meV per atom below the crystal, which counts as a tie, and has nearly the same volume.", "No lower state came from starting with parallel or opposed spins."]}, "run_times": {"relaxation_and_ground_state": ["The learned potential PET-MAD, first guess at the structure, which DFT may not use (6 atoms): 15 s on 4 vCPUs (Intel Xeon).", "r²SCAN single point, 11 runs: from 6 s (6 atoms, 336 k-points, light settings) to 19 s (12 atoms, 192 k-points, spin-polarised, light settings) on 4 vCPUs (AMD EPYC), summing to 2.4 min.", "r²SCAN single point (12 atoms, 192 k-points, spin-polarised, light settings): 9 s on 16 vCPUs (AMD EPYC).", "r²SCAN relaxation (6 atoms, 400 k-points, 5 steps): 19 s on 4 vCPUs (AMD EPYC).", "r²SCAN relaxation (6 atoms, 900 k-points, 5 steps): 12 s on 16 vCPUs (AMD EPYC).", "r²SCAN single point with band energies (6 atoms, 400 k-points, bands at 351 k-points): 8 s on 16 vCPUs (AMD EPYC).", "Together these used 19 vCPU-minutes."]}}